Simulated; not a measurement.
{"formula": "TaCu5Au4", "space_group": "P4/mmm", "property": "optical response and colour of a metal", "method": {"name": "r²SCAN", "program": "dft", "known_error": "In our tests on 21 metals, its reflectance near 633 nm missed the measured one by 4 percentage points in the median, but by 19 to 28 in copper, TiN and AuAl₂, and in an earlier test by 38 in VN."}, "notes": ["The spectrum is that of independent particles, without local fields or spin–orbit coupling. The free electrons' damping isn't calculated, but taken as 0.1 eV. The transitions between bands are smeared by 0.1 eV, and their lifetimes, which would smooth peaks and dips, are left out.", "A reflectance is a flat surface's at normal incidence, and the colour is that of its mirror reflection in daylight. They and ε are means over polarisations. The film is free-standing and has that mean ε, and the sunlight is AM1.5G. The sphere is far smaller than the wavelength, and a value for a range is a mean over photon energy.", "r²SCAN puts the filled d bands of Cu and Au too high, so any transitions from them begin too low, in a true metal by some tenths of an eV.", "The lowest plasmon is taken as the first energy at which ε₁ rises through zero with an ε₂ under 2, or under 5 if that zero is sharp."], "structure": {"cell": {"a": 3.166, "c": 14.482}, "sites": [["Ta", "1a", 0, 0, 0], ["Cu", "1d", 0.5, 0.5, 0.5], ["Cu", "2h", 0.5, 0.5, 0.1022], ["Cu", "2h", 0.5, 0.5, 0.3011], ["Au", "2g", 0, 0, 0.1997], ["Au", "2g", 0, 0, 0.4001]], "relaxed_in": "r²SCAN", "starting_structure": "a calculated one from the Alexandria database"}, "values": {"unscreened_plasma_energy_of_free_electrons_eV": 5.04, "least_unscreened_plasma_energy_over_polarisations_eV": 3.2, "polarisation_of_plasmon_and_onset": "across c", "lowest_plasmon_eV": null, "interband_onset_eV": null, "reflectance_percent": {"450 nm": 53, "550 nm": 61, "633 nm": 60, "650 nm": 61}, "permittivity_at_633_nm": {"ε1": -6.7, "ε2": 17}, "interband_ε2": {"0.5 eV": 98, "0.75 eV": 66, "1 eV": 40, "1.25 eV": 33, "1.5 eV": 22, "2 eV": 17, "3 eV": 11, "5 eV": 6.8}, "plasmonic_quality_−ε1/ε2_at_633_nm": 0.39, "colour_CIELAB": {"L*": 82, "a*": -3, "b*": 6, "C*": 7}, "sunlight_absorbed_by_an_opaque_piece_percent": 32, "daylight_through_a_10_nm_film_percent": 25, "width_of_hyperbolic_range_eV": 0.0, "absorption_of_a_small_sphere_in_water_um2_per_um3": {"400 to 700 nm": 19, "700 to 1350 nm": 4.3}, "mean_interband_ε2_from_800_to_2500_nm": 48}, "ground_state": {"method": "r²SCAN", "program": "dft", "energy_above_hull_meV_per_atom": 61, "magnetic_order": "none"}, "notes_on_the_results": {"notes": ["The free electrons' plasma energy is 5.04 eV (5.7 across c and 3.2 along c). The plasmon is given for light polarised across c, where the crystal conducts best. That polarisation's ε₁ first rises through zero at 9.76 eV, but with an ε₂ of 2.6 that is too damped to count as a plasmon. With such a loss a zero counts only if its width is under a fifth of its energy, and this one's width is more than that energy. That polarisation has no plasmon up to 23 eV.", "For light polarised across c, the ε₂ of the transitions between bands is already over 1 at 0.3 eV, the lowest energy that is looked at, so no onset is given.", "The absorption of a small sphere of it in water has no strong, clear peak between 0.5 and 5 eV, but rises to 67 μm² per μm³ by 5 eV. The sphere's plasmon needs ε₁ near −3.5 and a small ε₂.", "From 3.91 eV to 4.39 eV, ε₁ is negative for one polarisation and positive for another, and that is the widest of several such stretches. But to count as hyperbolic it has to be larger in size than ε₂ in both, and no such range is 0.05 eV wide. Within that stretch it comes nearest at 4.28 eV, where ε is −2.2 + 7.9i across c and 0.45 + 8.4i along c."]}, "run_times": {"this_property": ["r²SCAN single point with independent-particle optics (10 atoms, 392 k-points, 146 bands, k·p interpolation between the k-points): 3.4 min on 4 vCPUs (Intel Xeon)."]}}